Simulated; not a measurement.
{"material": "CuZn(110) on Ga₂O₃(010) (β-gallia structure)", "family": "metal films on oxides and halides", "design": {"metal": "CuZn(110)", "substrate": "Ga2O3(010)"}, "interface": "CuZn(110) on Ga₂O₃(010) (β-gallia structure)", "metal_structure": "caesium chloride", "model": "A clean film on a clean face, at 0 K. It is strained to a common cell with at least six of its atoms to a layer, and never to a smaller one or a multiple of that, even where the two lattices match, so it usually meets the face at many different sites. The work of adhesion is the work to part them, or twice the metal's surface energy if that is less. The contact angle follows from it by the Young–Dupré equation.", "method": "r²SCAN+rVV10 with PAW at 450 eV, in the DFT code. The learned potential PET-MAD searched for the face's reconstruction and the film's placing, and DFT relaxed the lowest that it found, with the ceramic's lower half held and the film's outer layers rigid. There is no dipole correction. Each material's crystal and surface energy, and an insulator's band edges, were calculated once beforehand, and aren't among this design's timed runs.", "check_against_measurements": {"summary": "The work of adhesion was compared with published wetting, mostly read at second hand (Harding 1970, Ogino 1973, Li 1992, Gladkikh 2015, and others). Nearly all is of liquid drops, whose works were divided by 0.78, the median ratio of the liquids' measured tensions to the calculated surface energies. On 46 pairs, changes were 0.73 J/m² off, against 0.84 for predicting none, but changes of substrate alone were no better than predicting none, and Fe, Co and Ni on silica came out about 1 J/m² too low. So the least change is supported only for a change of metal. A single contact angle, fitted to all pairs, does better, at 0.60. Pairs that reacted in the laboratory were left out, though some are allowed here, such as Ti on MgO. The angle was not scored, and the height and the barrier are unchecked. Three pairs that were found later, on Y₂O₃ and BaTiO₃, were missed by 0.4 to 0.6 J/m², and leave those figures nearly as they are. Only 16 of the listed crystals were compared, so the rest are unchecked, as are films of Sb, Bi and compounds.", "properties": {"work of adhesion": {"bar": "missed, with an error in a change of 0.73 J/m² where at most 0.45 was allowed, and 73% of signs right where 80% were needed", "least_change_taken_as_resolved": "0.8 J/m²"}}, "failed": {"a work of adhesion's change between two substrates": "an error in a change of 0.68 J/m², against a bar of 0.45 and 0.60 for predicting no change"}}, "warnings": ["The film is perfectly ordered, and none of its elements is let gather at a face. Its contact angle is only formal."], "work_of_adhesion_J_per_m2": 1.78, "work_to_part_J_per_m2": 1.78, "work_to_part_before_sides_relax_J_per_m2": 2.62, "work_to_part_by_PET_MAD_J_per_m2": 1.53, "given_back_as_sides_relax_J_per_m2": {"film": 0.12, "ceramic": 0.72}, "contact_angle_degrees": 84, "metal_surface_energy_J_per_m2": 1.61, "ceramic_surface_energy_mean_of_both_faces_J_per_m2": 2.01, "first_layer_above_highest_ceramic_atom_angstrom": 2.11, "first_layer_to_nearest_ceramic_atom": {"Cu–Ga": {"least_angstrom": 2.46, "mean_angstrom": 2.67, "film_atoms": 6, "film_atoms_near_the_least": 4, "near_means_within_angstrom": 0.35}, "Cu–O": {"least_angstrom": 3.25, "mean_angstrom": 3.32, "film_atoms": 6, "film_atoms_near_the_least": 6, "near_means_within_angstrom": 0.35}, "Zn–Ga": {"least_angstrom": 2.64, "mean_angstrom": 2.77, "film_atoms": 6, "film_atoms_near_the_least": 6, "near_means_within_angstrom": 0.35}, "Zn–O": {"least_angstrom": 1.92, "mean_angstrom": 1.98, "film_atoms": 6, "film_atoms_near_the_least": 6, "near_means_within_angstrom": 0.35}}, "in_the_top_angstrom_of_a_cell_of_the_bare_face": "6 O and 4 Ga", "area_angstrom2": 68.7, "film_principal_strains": [-0.0031, -0.0384], "angle_as_laid_between_film_shortest_in_plane_bond_and_face_shortest_repeat_degrees": 53.7, "k_mesh": [5, 2, 1], "electron_barrier_with_HSE06_edges_eV": 1.58, "ceramic_HSE06_gap_on_its_mesh_eV": 4.26, "barrier_range_over_the_middle_atoms_eV": 0.73, "barrier_definition": "The bulk's HSE06 conduction edge, lined up on the electrostatic potential at the slab's middle atoms, less the slab's r²SCAN+rVV10 Fermi level. The range is the span of those atoms' line-ups. That span is between single sites of a thin, relaxed slab, and isn't the mean's error. In 173 test designs the innermost atoms alone moved the mean by at most about 0.25 eV.", "bulk_HSE06_and_r2SCAN_edges_seconds_on_16_CPUs": 66, "crystals": ["Ga₂O₃ is indexed in C2/m, with a = 12.210 Å, b = 3.032 Å, c = 5.794 Å, β = 103.8°, as DFT relaxed it.", "CuZn is indexed in Pm-3m, with a = 2.906 Å, as DFT relaxed it. It started from the Crystallography Open Database's entry 9008814, which PET-MAD relaxed first."], "structure_relaxed_by_PET_MAD": {"cell_angstrom": [[-1.368, 5.63, 0.0], [-12.202, 0.0, 0.0], [0.0, 0.0, 27.186]], "elements": ["Ga", "Ga", "Ga", "Ga", "O", "O", "O", "O", "O", "O", "Ga", "Ga", "Ga", "Ga", "O", "O", "O", "O", "O", "O", "Ga", "Ga", "Ga", "Ga", "O", "O", "O", "O", "O", "O", "Ga", "Ga", "Ga", "Ga", "O", "O", "O", "O", "O", "O", "Ga", "Ga", "Ga", "Ga", "O", "O", "O", "O", "O", "O", "Ga", "Ga", "Ga", "Ga", "O", "O", "O", "O", "O", "O", "Zn", "Zn", "Zn", "Zn", "Zn", "Zn", "Cu", "Cu", "Cu", "Cu", "Cu", "Cu", "Zn", "Zn", "Zn", "Zn", "Zn", "Zn", "Cu", "Cu", "Cu", "Cu", "Cu", "Cu", "Zn", "Zn", "Zn", "Zn", "Zn", "Zn", "Cu", "Cu", "Cu", "Cu", "Cu", "Cu", "Zn", "Zn", "Zn", "Zn", "Zn", "Zn", "Cu", "Cu", "Cu", "Cu", "Cu", "Cu"], "positions_angstrom": [[-5.7, 4.509, 5.843], [-7.867, 1.117, 5.842], [-2.08, 0.945, 5.85], [-11.49, 4.684, 5.85], [-4.823, 3.044, 5.566], [-8.747, 2.581, 5.566], [-13.172, 4.216, 5.524], [-0.398, 1.412, 5.524], [-9.691, 5.052, 5.501], [-3.879, 0.574, 5.5], [-11.604, 1.645, 7.02], [-1.965, 3.984, 7.02], [-8.916, 3.665, 7.067], [-4.653, 1.963, 7.068], [-10.246, 0.399, 7.186], [-3.324, 5.229, 7.186], [-6.508, 1.296, 7.074], [-7.061, 4.332, 7.073], [-2.647, 2.23, 7.177], [-10.922, 3.399, 7.177], [-6.082, 4.481, 8.649], [-7.489, 1.15, 8.649], [-2.152, 0.874, 8.649], [-11.418, 4.756, 8.649], [-4.843, 3.133, 8.649], [-8.727, 2.498, 8.649], [-1.057, 4.171, 8.649], [-12.513, 1.46, 8.649], [-9.429, 5.008, 8.649], [-4.141, 0.622, 8.649], [-11.48, 1.673, 10.151], [-2.087, 3.961, 10.153], [-8.927, 3.688, 10.127], [-4.643, 1.946, 10.128], [-10.234, 0.328, 10.173], [-3.334, 5.306, 10.174], [-6.476, 1.338, 10.177], [-7.093, 4.293, 10.178], [-2.67, 2.191, 10.181], [-10.899, 3.443, 10.18], [-6.124, 4.486, 11.746], [-7.444, 1.15, 11.746], [-2.159, 0.843, 11.704], [-11.408, 4.797, 11.706], [-4.884, 3.152, 11.647], [-8.687, 2.483, 11.647], [-1.023, 4.187, 11.669], [-12.544, 1.45, 11.666], [-9.418, 5.02, 11.723], [-4.15, 0.615, 11.721], [-11.648, 1.626, 13.242], [-1.92, 4.015, 13.245], [-8.953, 3.665, 13.081], [-4.614, 1.97, 13.081], [-10.227, 0.446, 13.144], [-3.338, 5.197, 13.143], [-6.411, 1.386, 13.238], [-7.153, 4.242, 13.239], [-2.677, 2.263, 13.114], [-10.893, 3.378, 13.118], [-15.687, 5.239, 15.088], [-16.051, 7.91, 15.165], [-20.22, 7.031, 15.14], [-23.67, 6.039, 15.095], [-19.134, 4.254, 15.144], [-24.665, 8.999, 15.167], [-13.354, 4.304, 15.598], [-13.795, 6.974, 15.596], [-17.848, 6.298, 15.669], [-21.505, 4.987, 15.672], [-18.365, 8.74, 15.641], [-22.354, 8.171, 15.642], [-13.576, 5.639, 17.658], [-14.258, 8.456, 17.601], [-18.09, 7.518, 17.731], [-21.936, 6.58, 17.566], [-17.413, 4.705, 17.564], [-22.626, 9.392, 17.731], [-16.531, 9.397, 17.361], [-15.805, 6.567, 17.278], [-19.675, 5.64, 17.329], [-23.544, 4.715, 17.285], [-20.358, 8.457, 17.315], [-24.188, 7.511, 17.367], [-15.496, 5.17, 19.631], [-16.18, 7.985, 19.631], [-20.019, 7.047, 19.631], [-23.858, 6.109, 19.631], [-19.335, 4.232, 19.631], [-24.542, 8.924, 19.631], [-13.234, 4.232, 19.631], [-13.918, 7.047, 19.631], [-17.757, 6.108, 19.631], [-21.597, 5.17, 19.631], [-18.441, 8.924, 19.631], [-22.281, 7.985, 19.631], [-13.576, 5.639, 21.686], [-14.26, 8.455, 21.686], [-18.099, 7.516, 21.686], [-21.939, 6.578, 21.686], [-17.415, 4.701, 21.686], [-22.623, 9.393, 21.686], [-16.522, 9.393, 21.686], [-15.838, 6.578, 21.686], [-19.677, 5.639, 21.686], [-23.516, 4.701, 21.686], [-20.361, 8.455, 21.686], [-24.2, 7.516, 21.686]]}, "structure_relaxed_by_DFT": {"cell_angstrom": [[-1.368, 5.63, 0.0], [-12.202, 0.0, 0.0], [0.0, 0.0, 27.186]], "elements": ["Ga", "Ga", "Ga", "Ga", "O", "O", "O", "O", "O", "O", "Ga", "Ga", "Ga", "Ga", "O", "O", "O", "O", "O", "O", "Ga", "Ga", "Ga", "Ga", "O", "O", "O", "O", "O", "O", "Ga", "Ga", "Ga", "Ga", "O", "O", "O", "O", "O", "O", "Ga", "Ga", "Ga", "Ga", "O", "O", "O", "O", "O", "O", "Ga", "Ga", "Ga", "Ga", "O", "O", "O", "O", "O", "O", "Zn", "Zn", "Zn", "Zn", "Zn", "Zn", "Cu", "Cu", "Cu", "Cu", "Cu", "Cu", "Zn", "Zn", "Zn", "Zn", "Zn", "Zn", "Cu", "Cu", "Cu", "Cu", "Cu", "Cu", "Zn", "Zn", "Zn", "Zn", "Zn", "Zn", "Cu", "Cu", "Cu", "Cu", "Cu", "Cu", "Zn", "Zn", "Zn", "Zn", "Zn", "Zn", "Cu", "Cu", "Cu", "Cu", "Cu", "Cu"], "positions_angstrom": [[-5.7, 4.509, 5.843], [-7.867, 1.117, 5.842], [-2.08, 0.945, 5.85], [-11.49, 4.684, 5.85], [-4.823, 3.044, 5.566], [-8.747, 2.581, 5.566], [-13.172, 4.216, 5.524], [-0.398, 1.412, 5.524], [-9.691, 5.052, 5.501], [-3.879, 0.574, 5.5], [-11.604, 1.645, 7.02], [-1.965, 3.984, 7.02], [-8.916, 3.665, 7.067], [-4.653, 1.963, 7.068], [-10.246, 0.399, 7.186], [-3.324, 5.229, 7.186], [-6.508, 1.296, 7.074], [-7.061, 4.332, 7.073], [-2.647, 2.23, 7.177], [-10.922, 3.399, 7.177], [-6.082, 4.481, 8.649], [-7.489, 1.15, 8.649], [-2.152, 0.874, 8.649], [-11.418, 4.756, 8.649], [-4.843, 3.133, 8.649], [-8.727, 2.498, 8.649], [-1.057, 4.171, 8.649], [-12.513, 1.46, 8.649], [-9.429, 5.008, 8.649], [-4.141, 0.622, 8.649], [-11.481, 1.671, 10.151], [-2.09, 3.96, 10.151], [-8.928, 3.689, 10.133], [-4.643, 1.942, 10.133], [-10.239, 0.326, 10.156], [-3.332, 5.305, 10.157], [-6.476, 1.342, 10.166], [-7.095, 4.29, 10.166], [-2.666, 2.19, 10.156], [-10.905, 3.441, 10.157], [-6.123, 4.49, 11.736], [-7.449, 1.142, 11.736], [-2.171, 0.848, 11.688], [-11.4, 4.785, 11.688], [-4.885, 3.154, 11.632], [-8.686, 2.478, 11.632], [-1.02, 4.196, 11.648], [-12.552, 1.437, 11.648], [-9.412, 5.009, 11.692], [-4.16, 0.623, 11.692], [-11.637, 1.619, 13.213], [-1.936, 4.015, 13.213], [-8.956, 3.653, 13.078], [-4.616, 1.979, 13.078], [-10.21, 0.446, 13.104], [-3.363, 5.188, 13.104], [-6.416, 1.383, 13.22], [-7.155, 4.248, 13.22], [-2.664, 2.256, 13.07], [-10.908, 3.377, 13.07], [-15.706, 5.243, 15.053], [-16.009, 7.899, 15.122], [-20.244, 7.031, 15.122], [-23.641, 6.03, 15.054], [-19.105, 4.244, 15.122], [-24.707, 9.005, 15.12], [-13.371, 4.339, 15.528], [-13.774, 6.934, 15.528], [-17.86, 6.32, 15.578], [-21.488, 4.954, 15.578], [-18.341, 8.722, 15.552], [-22.375, 8.182, 15.552], [-13.572, 5.637, 17.586], [-14.258, 8.452, 17.5], [-18.091, 7.517, 17.651], [-21.939, 6.574, 17.432], [-17.411, 4.699, 17.432], [-22.624, 9.388, 17.651], [-16.526, 9.393, 17.314], [-15.811, 6.569, 17.256], [-19.674, 5.638, 17.286], [-23.537, 4.702, 17.255], [-20.358, 8.451, 17.296], [-24.191, 7.515, 17.315], [-15.494, 5.168, 19.533], [-16.177, 7.983, 19.533], [-20.017, 7.045, 19.533], [-23.856, 6.106, 19.533], [-19.333, 4.23, 19.533], [-24.54, 8.922, 19.533], [-13.232, 4.23, 19.533], [-13.916, 7.045, 19.533], [-17.755, 6.106, 19.533], [-21.595, 5.168, 19.533], [-18.439, 8.922, 19.533], [-22.279, 7.983, 19.533], [-13.574, 5.637, 21.588], [-14.258, 8.452, 21.588], [-18.097, 7.514, 21.588], [-21.937, 6.576, 21.588], [-17.413, 4.699, 21.588], [-22.621, 9.391, 21.588], [-16.519, 9.391, 21.588], [-15.836, 6.576, 21.588], [-19.675, 5.637, 21.588], [-23.514, 4.699, 21.588], [-20.359, 8.452, 21.588], [-24.198, 7.514, 21.588]]}, "run_times": ["search of a film's placings with PET-MAD (108 atoms): 99 s on 16 vCPUs (AMD EPYC).", "r²SCAN+rVV10 relaxation of a slab, 5 runs (48 to 108 atoms): 69 to 351 s each on 16 vCPUs (AMD EPYC).", "r²SCAN+rVV10 levels of a slab (108 atoms): 70 s on 16 vCPUs (AMD EPYC)."]}